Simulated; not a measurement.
{"formula": "BaMgAu2Sn", "space_group": "I-4m2", "property": "orbital make-up of the electronic states", "method": {"name": "r²SCAN, with Löwdin's projections of the states", "program": "our DFT code", "known_error": "In our tests on 61 crystals, our DFT code and VASP agreed within 0.05 eV on a centre and 1 point on a share nine times in ten, but another choice of orbitals often changes a share by 10 to 60% of itself, and typically moves a centre by 0.1 eV, or by 0.3 for an early metal's d and 0.7 for a metal's p."}, "notes": ["Our DFT code projects the states on free atoms' orbitals, made orthogonal by Löwdin's method, and our own script averages over energy, so counts and shares are approximate.", "A shell's centre is the mean energy of the middle 80% of its filled states, over all its element's atoms, and its marks are the means around their 10% and 90% points. Its count includes its share of the bonds, so a formally empty shell has one too.", "Energies are from the Fermi level, and states are counted down to −12 eV, or −17 for Ba 5p, Sn 5s and Sn 5p. A shell may have gaps between its marks, so its centre is a mean and needn't be a level. Weight in a distant band can pull a mark far out, and the centre too.", "Densities of states are of both spins, and are converged to about 5%, except beside narrow peaks and in dips. Those at the Fermi level are averaged over about 0.1 eV, so beside a steep edge they take in its tail.", "The rest of the states lies in shells that aren't named, such as most elements' outer s, or in no orbital, as between the atoms. Most metals' empty p shells aren't projected on, so their neighbours' counts and shares take in part of that weight.", "The empty d shell of Ba is projected on for the shares, and not for the counts.", "The d shell of Ba is wide enough to take in part of the neighbours' states, so its weight at the Fermi level can be too high.", "These states are calculated without spin–orbit coupling, which would split Au 5d, Ba 5p and Sn 5p."], "structure": {"cell": {"a": 4.636, "c": 11.899}, "sites": [["Ba", "2a", 0, 0, 0], ["Mg", "2c", 0, 0.5, 0.25], ["Au", "4e", 0, 0, 0.3807], ["Sn", "2d", 0, 0.5, 0.75]], "relaxed_in": "r²SCAN", "starting_structure": "a calculated one from the Alexandria database"}, "values": {"filled_shells": {"Ba 5p": {"electrons_per_atom": 6.0, "centre_eV": -13.74, "lower_mark_eV": -13.8, "upper_mark_eV": -13.5}, "Au 5d": {"electrons_per_atom": 9.8, "centre_eV": -4.76, "lower_mark_eV": -5.5, "upper_mark_eV": -3.7}, "Sn 5s": {"electrons_per_atom": 1.7, "centre_eV": -7.3, "lower_mark_eV": -9.0, "upper_mark_eV": -2.2}, "Sn 5p": {"electrons_per_atom": 3.6, "centre_eV": -2.69, "lower_mark_eV": -5.8, "upper_mark_eV": -0.3}}, "states_at_the_fermi_level_per_eV_per_atom": 0.43, "mean_states_per_eV_per_atom_in_ranges_from_the_fermi_level": {"−1.5 to 0 eV": 0.5, "−0.3 to 0 eV": 0.5, "0 to 0.3 eV": 0.45, "0 to 1.5 eV": 0.4}, "shares_at_the_fermi_level_percent": {"Sn 5p": 35, "Ba 5d": 28, "Au 5d": 8, "Sn 5s": 1, "the rest": 29}, "states_at_the_fermi_level_per_eV_per_atom_of_its_element": {"Ba 5d": 0.6, "Au 5d": 0.084, "Sn 5s": 0.031, "Sn 5p": 0.75}}, "ground_state": {"method": "r²SCAN", "program": "our DFT code", "energy_above_hull_meV_per_atom": 57, "magnetic_order": "none"}, "notes_on_the_results": {"notes": ["Within 1.5 eV of the Fermi level the density of states, per eV and atom and averaged over about 0.1 eV, is highest (0.58) at −1.30 eV. Within 1.5 eV of the Fermi level it is lowest (0.33) at +1.15 eV."]}, "run_times": {"this_property": ["Our DFT code, r²SCAN single point with density of states, 2 runs (5 atoms, 8×8×8 k-mesh, 15×15×15 k-mesh for the density of states): 76 to 77 s each on 4 vCPUs (AMD EPYC).", "Of these, the runs added for the analysis of the shells (methods run: r²SCAN) used 5.1 vCPU-minutes.", "Of these, the runs added for the analysis of the Fermi level (methods run: r²SCAN) used 5.1 vCPU-minutes.", "A calculation may also rest on runs that weren't added for it."]}}